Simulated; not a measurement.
{"fragment": "SiH2I", "formula": "SiH2I", "covered_by": "CH3*, 14 in the cell, or 10.3 a nm²", "face": "C54-TiSi₂(111)", "about": "Part of a network of reactions for the thermal atomic layer deposition of TiSi2 on itself. The slab was cut from the crystal at rev-vdW-DF2's lattice (a = 4.805, b = 8.267, c = 8.541 Å), and is 6.9 Å thick, with its lowest 42% of atoms held and Si outermost. In rev-vdW-DF2 it had the lowest surface energy of 26 endings of 9 low-index faces that aren't polar, each in its smallest cell, at chemical potentials midway between those of the film's equilibria with its two neighbouring solids. In rev-vdW-DF2's tests of this slab with Cl, CO and an adatom, a finer k-mesh than the energies' moved an energy of adsorption by up to 0.01 eV (1.1%), a wider cell (where the site was the same) by 0.006 eV (0.5%), and more held layers by 0.04 eV (3.5%), where the percentages are of those energies' mean size. The film is taken to be this form of the crystal, though it may grow in another, or be amorphous.", "method": "Plane-wave PAW DFT in our DFT code. rev-vdW-DF2 made the structures and vibrations, from starts that learned potentials proposed, and r²SCAN+rVV10, optB88-vdW and RPBE are single points on those structures. optB88-vdW is close kin to rev-vdW-DF2, so their agreement shows little. RPBE has no dispersion, so it binds large fragments too weakly, to the slab and to each other. A star marks what is adsorbed. Energies are electronic, with no zero-point energy unless they say so. PET-MAD ran with D3 dispersion. The slab is Ti24Si48, with its lowest 30 atoms held, in a cell of 1.36 nm² by 25 Å, with a dipole correction. Its k-mesh is 2×2 shifted for structures and 3×3 for energies, which are extrapolated from a Gaussian smearing of 0.2 eV. Each energy had a search for lower electronic states. rev-vdW-DF2's also tested for a magnet, and the other methods have spin only where it found one. In a bond or a structure the slab's atoms are marked (s) and the layer's (l), and z is from the slab's highest atom under the layer alone. Atoms count as bonded within 1.22 times the sum of their covalent radii plus 0.1 Å, and hollows of different stacking aren't told apart. Wavenumbers are with the slab held still, so by the reduced mass the stretch of a bond to one of its atoms is too low, by up to about half where that atom is much the lighter. The layer is held still too, so the stretch of a heavy atom's bond to one of its light atoms can be several times too low. The layer's copies are spectators, and whatever the equation names is added to them. Every structure has that same count, which stay whole on the slab but are arranged anew, and its energy is taken against the layer alone, as its own search arranged it, which needn't be the lowest way. What is added can squeeze the spectators into the rest of a small cell, which can cost more than on a wide face at this coverage. Only a metal atom that is added, bare or in a complex, may bond to spectators, and not if one of its ligands is their like. Any other bond to one counts as another species, and so as another step. Whether such a layer would form, or last at a process's temperature, isn't tested here.", "the_layer_alone_in_rev-vdW-DF2": {"copies_by_their_bonds": {"C to 1 Si": 9, "C to 1 Si and 1 Ti; H to 1 Ti": 3, "C to 1 Si and 1 Ti": 1, "C to 1 Si and 2 Ti; H to 1 Ti (×2)": 1}, "it_rebuilds_the_face": "It moves atoms of the slab by up to about 1.6 Å."}, "known_errors": ["Against 9 binding energies of H, O and small molecules on Ru, Rh and Ir, derived from measurements, the mean absolute error was 0.33 eV (29% of the mean size) in rev-vdW-DF2, 0.49 (43%) in r²SCAN+rVV10, 0.33 (29%) in optB88-vdW and 0.29 (25%) in RPBE. In rev-vdW-DF2, all of them were too strong. RPBE's error is mostly that of NH₃ and two alkanes, which it binds too weakly or not at all. In rev-vdW-DF2, 7 differences between them of over 0.2 eV (0.61 on average) were 25% off, and 100% had the right sign. So rev-vdW-DF2 missed our pass mark (0.2 eV and 25%, with differences under 50% off and 85% right in sign). Trends between faces are barely tested. No measured case had a halogen, a precursor or a large ligand, or was on Mo or a compound.", "That check is of clean faces. Among spectators only two values were checked, water's binding among O on Ru and CO's barrier to burning among O on Rh (with 0.44 of a layer, against the measured 0.5), and the mean absolute error was 0.18 eV (20% of the mean size) in rev-vdW-DF2, 0.33 (37%) in r²SCAN+rVV10, 0.18 (21%) in optB88-vdW and 0.27 (30%) in RPBE. These are too few for a pass.", "A lower arrangement may exist. A fragment that is no step's reactant has seldom had such a start.", "Of 161 random states and tops on covered faces, a search twice as long from another seed found one lower by over 0.1 eV for 29 (18%), by 1.12 eV at most, and only a higher one for 25. It found one for 1 of the 2 that had none.", "In 14 random cases with no spin in the narrower cells, VASP's r²SCAN+rVV10 gave the saddles' heights over their two ends within 0.008 eV of this program's on average (1.0% of their mean size), and 0.04 eV at worst."], "search": "The learned potential PET-MAD relaxed 124 starts, and then 64 changes to the lowest. Some were set aside, as two spectators came within bonding distance (60 starts); one of the slab's atoms left its site (14 starts); a spectator broke up (1 start). Another learned potential relaxed the lowest again. DFT relaxed 2 of the proposed structures.", "reaction": "SiH4(g) + HI(g) → SiH2I* + 1.5 H2(g)", "its_energy_eV": {"covered": {"r²SCAN+rVV10": -0.6, "optB88-vdW": -0.76, "RPBE": 0.35, "signs": "differ, but only by RPBE's"}, "clean": {"rev-vdW-DF2": -1.49, "r²SCAN+rVV10": -1.47, "optB88-vdW": -1.46, "RPBE": -0.79}}, "rise_from_the_clean_face_eV": {"rev-vdW-DF2": 0.87, "r²SCAN+rVV10": 0.87, "optB88-vdW": 0.7, "RPBE": 1.15, "range": "0.45 eV, 50% of their mean size (0.17 eV without RPBE)", "signs": "agree"}, "in_rev-vdW-DF2": {"bonded": "Si to 1 Si", "bonded_on_the_clean_face": "Si to 1 Si and 1 Ti; I to 1 Si", "bonds_to_the_slab_Å": {"Si1–Si(s)": [2.5]}, "own_bonds_Å": {"Si1–H2": 1.5, "Si1–H3": 1.49, "Si1–I4": 2.53}, "bader_charge_e": -0.26, "bader_charges_e": {"Si1": 1.55, "H2": -0.65, "H3": -0.64, "I4": -0.52}, "work_function_eV": {"the_layer_alone": 3.66, "with_it": 4.06}, "wavenumbers_cm-1": "33 43 62 177 206 317 501 624 712 951 2077 2135", "to_the_nearest_spectators_Å": ["Si1–H(l) 2.56", "Si1–H(l) 2.63", "Si1–H(l) 2.65"], "structure_Å": "Si1 0.00 0.00 2.31; H2 0.92 -1.09 2.78; H3 0.53 1.20 3.01; I4 -2.10 -0.50 3.63; Si(s) -0.39 0.27 -0.15; H(l) 2.32 0.53 1.35; H(l) 0.45 -2.40 1.32; H(l) -1.51 2.17 2.13"}, "notes_on_the_results": {"doubts": ["SiH2I*, with the layer, moves an atom of the slab by about 1.96 Å, so it doesn't simply lie on the face as that was cut."]}, "run_times": ["a search for a fragment's layers with the learned potential PET-MAD (168 atoms): 6,295 s on 16 vCPUs (AMD EPYC).", "anneals by molecular dynamics, and relaxations with a learned potential, and not DFT (128 atoms): 128 s on one shared H100.", "relaxations with a learned potential, and not DFT, 2 runs (128 to 132 atoms): 2 s each on one shared H100.", "rev-vdW-DF2 relaxation of a slab in our DFT code, 7 runs (128 to 132 atoms): 101 to 480 s each on 16 vCPUs (AMD EPYC, Intel Xeon).", "rev-vdW-DF2 single point on a slab in our DFT code, with a search for lower electronic states, 4 runs (128 to 132 atoms): 44 to 428 s each on 16 vCPUs (AMD EPYC, Intel Xeon).", "a search for a fragment's poses with the learned potential PET-MAD (76 atoms): 209 s on 16 vCPUs (AMD EPYC).", "a search for a fragment's poses among spectators with the learned potential PET-MAD (132 atoms): 1,722 s on 16 vCPUs (AMD EPYC).", "r²SCAN+rVV10 single point on a slab in our DFT code, with a search for lower electronic states, 2 runs (128 to 132 atoms): 187 to 340 s each on 16 vCPUs (Intel Xeon).", "optB88-vdW single point on a slab in our DFT code, with a search for lower electronic states, 2 runs (128 to 132 atoms): 51 to 80 s each on 16 vCPUs (AMD EPYC, Intel Xeon).", "RPBE single point on a slab in our DFT code, with a search for lower electronic states, 2 runs (128 to 132 atoms): 46 to 59 s each on 16 vCPUs (AMD EPYC, Intel Xeon).", "rev-vdW-DF2 force constants of an adsorbate by finite differences in our DFT code (132 atoms): 577 s on 16 vCPUs (Intel Xeon)."]}